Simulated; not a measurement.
{"formula": "Ca2(CN2)F2", "space_group": "P-3m1", "property": "quasiparticle band gap", "method": {"name": "G₀W₀ from r²SCAN, without phonons or spin–orbit coupling", "program": "dft", "known_error": "In our tests on 44 semiconductors without heavy atoms, none an oxide, G₀W₀ from r²SCAN missed the measured band gap by 0.15 eV on average, and was more often too wide."}, "notes": ["Excitons absorb light below this gap: in our calculations on halides by 0.1 eV in a network with a narrow gap, as in PbI₂, and by 0.5 to 2.3 eV where the gap is wide or the complexes are separate, as in NaCl, LiF and Cs₂TiBr₆.", "The DFT code gives the quasiparticle levels, and our own scripts extrapolate them in plane waves and k-points and interpolate them onto a denser mesh of k-points."], "caution": "Some of these results are doubtful; see the notes after them.", "structure": {"cell": {"a": 3.751, "c": 8.11}, "sites": [["Ca", "2d", "1/3", "2/3", 0.3005], ["C", "1a", 0, 0, 0], ["N", "2c", 0, 0, 0.1514], ["F", "2d", "1/3", "2/3", 0.5953]], "relaxed_in": "r²SCAN", "starting_structure": "a calculated one, made by putting other elements into a structure from the Materials Project or the Crystallography Open Database and relaxing it with the learned potential PET-OMat"}, "values": {"band_gap_eV": 6.76, "gap_type": "direct, or nearly so", "valence_top_at": "Γ", "conduction_bottom_at": "Γ", "least_direct_gap_eV": 6.76, "numerical_error_eV": 0.06, "quasiparticle_weight_at_valence_top": 0.81, "quasiparticle_weight_at_conduction_bottom": 0.87, "gap_between_the_same_states_in_r²SCAN_eV": 4.54, "gap_between_the_same_states_with_bare_exchange_eV": 12.0}, "ground_state": {"method": "r²SCAN", "program": "dft", "energy_above_hull_meV_per_atom": 11, "band_gap_eV": 4.54, "magnetic_order": "none"}, "notes_on_the_results": {"notes": ["Other k-points, in another valley or along a flat band, lie so near an edge in energy that whether the gap is direct is too close to tell. Taken at face value, the valence band is about as high at A as at Γ.", "On 72 k-points, with the screening and the empty bands cut off at 100 eV, G₀W₀'s gap is an unconverged 6.29 eV. Extrapolating the mesh, from 32 and 72 points, changes that by −0.02 eV. Extrapolating the basis, by runs with harder PAW files and cutoffs of up to 400 eV on a coarser mesh, and by a remainder that is fitted to higher cutoffs in small cells, changes it by +0.49 eV. The numerical error is about ±0.06 eV, mostly from the basis."]}, "run_times": {"this_property": ["G₀W₀@r²SCAN quasiparticle energies with their ground state, 6 runs (7 atoms): from 9 s (4 k-points, 248 bands, 100 eV screening cutoff) to 51 s (4 k-points, 1,819 bands, 400 eV screening cutoff) on 4 vCPUs (Intel Xeon), summing to 2.2 min.", "r²SCAN single point with band energies (7 atoms, 108 k-points, bands at 14 k-points): 6 s on 4 vCPUs (Intel Xeon).", "Together these used 9.1 vCPU-minutes."]}}